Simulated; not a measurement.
{"formula": "CsYCdBr6", "space_group": "P312", "property": "relaxed structure and formation energy", "method": {"name": "r²SCAN+rVV10", "program": "dft"}, "notes": ["A learned potential took the relaxation's first steps, and DFT finished it. No distortion of lower symmetry was looked for, except any that an order of spins or orbitals brings, so the crystal may be unstable against one.", "The hull is built from a list of measured and predicted phases of these elements, in the same method. Most of those were relaxed by a learned potential and then loosely by DFT, which in a few left the potential's cell as it was.", "In our tests the cohesive energies of 22 transition metals missed by 0.4 eV per atom on average, and a compound carries its elements' errors in proportion.", "Our list of phases has no other structure of this formula, so none was compared.", "The gap of a halide in r²SCAN+rVV10 is typically 25 to 35% too narrow, by our tests."], "values": {"formation_energy_eV_per_atom": -1.748, "energy_above_hull_meV_per_atom": 46, "cohesive_energy_eV_per_atom": 3.45, "band_gap_eV": 3.98, "gap_is_direct": true, "least_direct_gap_eV": 3.98, "density_g_per_cm3": 3.8, "volume_Å3_per_atom": 39.52, "magnetic_order": "none", "dimensions_of_bonding": 3, "is_polar": false, "nearest_neighbours_Å": {"Cd–Br": 2.78, "Y–Br": 2.8, "Cs–Br": 3.56}, "neighbours": {"Cs": "6 Br at 3.56 Å [CsBr₆ octahedron, angles 80 to 100°]", "Y": "6 Br at 2.80 Å [YBr₆ octahedron, angles 84 to 97°]", "Cd": "6 Br at 2.78 Å [CdBr₆ octahedron, angles 84 to 97°]", "Br": "1 Cd at 2.78 Å, 1 Y at 2.80 Å and 1 Cs at 3.56 Å"}, "lowest_mixture_of_other_formulas": [{"formula": "Cs3Y2Br9", "space_group": "R-3c", "share_of_atoms": 0.389, "formation_energy_eV_per_atom": -2.172, "structure_is_from": "the Materials Project"}, {"formula": "CdBr2", "space_group": "P6_3mc", "share_of_atoms": 0.333, "formation_energy_eV_per_atom": -1.048, "structure_is_from": "the Materials Project"}, {"formula": "CsY2Br7", "space_group": "Pnma", "share_of_atoms": 0.278, "formation_energy_eV_per_atom": -2.16, "structure_is_by_analogy": true}], "energy_above_that_mixture_meV_per_atom": 46}, "structure": {"cell": {"a": 7.17, "c": 7.988}, "sites": [["Cs", "1a", 0, 0, 0], ["Y", "1d", "1/3", "2/3", 0.5], ["Cd", "1f", "2/3", "1/3", 0.5], ["Br", "6l", -0.002, 0.3696, 0.7029]], "relaxed_in": "r²SCAN+rVV10", "before_relaxation": {"source": "a calculated one from the Alexandria database", "space_group": "P312", "cell": {"a": 7.343, "c": 8.121}, "sites": [["Cs", "1a", 0, 0, 0], ["Y", "1d", "1/3", "2/3", 0.5], ["Cd", "1f", "2/3", "1/3", 0.5], ["Br", "6l", 0.0001, 0.3791, 0.7021]]}}, "notes_on_the_results": {"notes": ["Through its 6 Br, Y shares edges with 3 Cd. Through its 6 Br, Cd shares edges with 3 Y. That count leaves out Cs.", "The formation energy is relative to bcc Cs, hcp Y (ferromagnetic in r²SCAN+rVV10, unlike the real metal; the moments lower that metal by about 40 meV per Y atom), hcp Cd and solid Br₂.", "No moments survive from a start with parallel spins.", "The band gap is direct, at Γ. The valence bands are as high at a point near k = (0, 0, 0.17), to within 0.01 eV. Here k is in the reciprocal axes of the conventional cell."], "on_the_method": {"known_error": "On compounds with a large volume per atom in our tests, it missed measured formation enthalpies by 0.06 eV per atom and volumes by 1.7% on average. Its competing phases and elements may have used any of our builds. Put on one zero, their energies agreed within 0.13 meV per atom in nine of ten, but about one magnetic run in fifty ended in another state."}}, "run_times": {"relaxation_and_ground_state": ["The learned potential PET-MAD, first guess at the structure, which DFT may not use (9 atoms): 14 s on 4 vCPUs (Intel Xeon).", "r²SCAN+rVV10 single point (9 atoms, 48 k-points, spin-polarised): 14 s on 4 vCPUs (Intel Xeon).", "r²SCAN+rVV10 relaxation (9 atoms, 48 k-points, 8 steps): 34 s on 4 vCPUs (Intel Xeon).", "r²SCAN+rVV10 relaxation (9 atoms, 150 k-points, 2 steps): 9 s on 16 vCPUs (Intel Xeon).", "r²SCAN+rVV10 single point with band energies, 2 runs (9 atoms, 48 k-points): 9 s (bands at 9 k-points) and 13 s (bands at 33 k-points) on 4 vCPUs (AMD EPYC).", "Together these used 8.0 vCPU-minutes."]}}